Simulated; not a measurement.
{"formula": "V5Mn4Ir", "space_group": "P4/mmm", "property": "magnetic ordering temperature, exchange couplings and magnons", "method": {"name": "r²SCAN linear response, with a classical Monte Carlo", "program": "The DFT code and UppASD 6.0.2"}, "notes": ["The spins are turned slightly, with all the electrons free to relax, and the energy is mapped on E = −Σ J e·e over pairs of unit vectors, so a positive J favours parallel spins.", "The response is on a k-mesh of 648 points, with 112 empty bands and a smearing of 0.1 eV.", "The Curie–Weiss temperature is much rougher than an ordering temperature, and can have the wrong sign where couplings compete.", "A coupling's neighbours are the number of such pairs that an atom of its first site has, on average.", "An element's sites are numbered as they come in the structure.", "The values leave out spin–orbit coupling.", "The remaining notes are on the crystal's structure and ground state.", "r²SCAN can give a metal moments that are too large, or that the real one lacks, and can choose the wrong order.", "r²SCAN's large moments on V made several metals' volumes over 5% too large in our tests."], "caution": "Some of these results are doubtful; see the notes after them.", "values": {"curie_temperature_K": 2540, "mean_field_temperature_K": 3640, "curie_weiss_temperature_K": -5990, "model_keeps_the_order": true, "magnon_bandwidth_meV": 937, "mean_spins_with_what_they_induce_μB": {"V1": 2.42, "V2": 2.33, "V3": 1.88, "Mn1": 2.67, "Mn2": 2.71}, "chief_couplings": [{"pair": "V2–Mn2", "distance_Å": 2.57, "neighbours": 4, "spins": "opposed", "J_meV": -155.1}, {"pair": "V1–Mn1", "distance_Å": 2.58, "neighbours": 8, "spins": "opposed", "J_meV": -158.3}, {"pair": "V2–Mn1", "distance_Å": 2.59, "neighbours": 4, "spins": "opposed", "J_meV": -150.2}, {"pair": "V3–Mn2", "distance_Å": 2.59, "neighbours": 4, "spins": "opposed", "J_meV": -114.3}, {"pair": "V1–V1", "distance_Å": 2.97, "neighbours": 4, "spins": "parallel", "J_meV": -72.6}, {"pair": "V2–V2", "distance_Å": 2.97, "neighbours": 4, "spins": "parallel", "J_meV": -58.1}, {"pair": "V3–V3", "distance_Å": 5.29, "neighbours": 4, "spins": "parallel", "J_meV": 28.8}, {"pair": "V1–V2", "distance_Å": 3.01, "neighbours": 2, "spins": "parallel", "J_meV": -53.9}]}, "structure": {"cell": {"a": 2.97, "c": 15.245}, "sites": [["V", "1a", 0, 0, 0], ["V", "2g", 0, 0, 0.1977], ["V", "2g", 0, 0, 0.3943], ["Mn", "2h", 0.5, 0.5, 0.0985], ["Mn", "2h", 0.5, 0.5, 0.2949], ["Ir", "1d", 0.5, 0.5, 0.5]], "relaxed_in": "r²SCAN", "starting_structure": "a calculated one from the Alexandria database"}, "ground_state": {"method": "r²SCAN", "program": "dft", "energy_above_hull_meV_per_atom": 61, "magnetic_order": "ferrimagnetic"}, "notes_on_the_results": {"notes": ["Its ordering temperature is far above any that has been measured, so it is probably much too high.", "In this calculation it is a metal. The moment on Ir (0.16 μB) counts as induced, and not as a spin.", "All of one atom's couplings add up to: V1 +1030, V2 +1010, V3 +563, Mn1 +977, Mn2 +916 meV. In such a sum each counts as positive where it favours this order. The model fades them out between 7 and 14 Å, and each sum is of the faded ones, though the chief couplings are given whole. Couplings that aren't listed change these sums markedly. In the model, parallel spins lie 1180 meV per spin above this order, with the structure held.", "In the model this order is stable against every small turn, so no spiral, canting or other order lies lower.", "Couplings that oppose this order cancel 31% of those that favour it. The Monte Carlo's figure is sensitive to errors in that share.", "The magnons are from linear spin-wave theory without anisotropy, and long waves travel at 190 km/s. The higher magnons would be broadened by the electrons' spin flips."]}, "run_times": {"this_property": ["r²SCAN single point (10 atoms, 128 k-points, spin-polarised, light settings): 10 s on 4 vCPUs (AMD EPYC).", "r²SCAN single point with exchange couplings (10 atoms, 648 k-points, spin-polarised): 25 min on 16 vCPUs (AMD EPYC).", "UppASD, classical Heisenberg Monte Carlo temperature scan with the model's ground state and spin waves (9 spins and 3,534 couplings per cell, supercells of some thousands of spins): 1.9 min on 16 vCPUs (AMD EPYC).", "Together these used 7.3 vCPU-hours."]}}